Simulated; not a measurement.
{"formula": "Sc3Rh4Ga", "space_group": "R-3m", "property": "electric field gradients and quadrupole couplings", "method": {"name": "r²SCAN", "program": "dft", "known_error": "In our tests on 74 crystals, 83 quadrupole couplings of various elements lay typically 10% from the measured ones, and within 25% four times in five, though small ones can be far off."}, "notes": ["The gradients are for atoms at rest. Vzz is the tensor's principal value of largest size. A coupling is the size of eQVzz/h, for the isotope's tabulated quadrupole moment Q (Stone, IAEA, INDC(NDS)-0833, 2021). A site's number counts its element's sites in the structure's order."], "caution": "Some of these results are doubtful; see the notes after them.", "values": {"sites": {"Sc1": {"Vzz_1e21_V_per_m2": 0.25, "asymmetry": 0.0, "isotope": "45Sc", "quadrupole_coupling_size_MHz": 1.35, "highest_NQR_line_MHz": 0.288}, "Sc2": {"Vzz_1e21_V_per_m2": 0.35, "asymmetry": 0.0, "isotope": "45Sc", "quadrupole_coupling_size_MHz": 1.89, "highest_NQR_line_MHz": 0.405}, "Rh1": {"Vzz_1e21_V_per_m2": 4.7, "asymmetry": 0.0}, "Rh2": {"Vzz_1e21_V_per_m2": -2.67, "asymmetry": 0.0}, "Ga": {"Vzz_1e21_V_per_m2": -0.19, "asymmetry": 0.0, "Vzz_axis": "along c (towards a neighbouring Rh)", "isotope": "69Ga", "quadrupole_coupling_size_MHz": 0.781, "highest_NQR_line_MHz": 0.391}}}, "structure": {"cell": {"a": 4.458, "c": 21.832}, "sites": [["Sc", "3a", 0, 0, 0], ["Sc", "6c", 0, 0, 0.2456], ["Rh", "6c", 0, 0, 0.125], ["Rh", "6c", 0, 0, 0.3764], ["Ga", "3b", 0, 0, 0.5]], "relaxed_in": "r²SCAN", "starting_structure": "a calculated one from the Alexandria database"}, "ground_state": {"method": "r²SCAN", "program": "dft", "energy_above_hull_meV_per_atom": 20, "magnetic_order": "none"}, "notes_on_the_results": {"notes": ["At Ga, a coarser mesh of k-points changes the gradient by 7%.", "By Löwdin's projections, Ga's p orbital along the axis of Vzz holds 0.83 electrons, and the two across it 0.83 each on average. These counts move charge from anions to cations, so they compare only between sites with like neighbours, and to about 0.03 electron. In our tests an imbalance of under 0.2 electron followed the gradient poorly.", "At Sc1, Sc2, Rh1 and Rh2, a coarser mesh of k-points may change the gradient by up to a quarter, or by 0.04 × 10²¹ V/m² where it is small."]}, "run_times": {"this_property": ["r²SCAN single point with electric field gradients (8 atoms, 2,916 k-points): 14 s on 16 vCPUs (AMD EPYC).", "r²SCAN single point with electric field gradients (8 atoms, 1,372 k-points): 25 s on 4 vCPUs (AMD EPYC).", "r²SCAN single point (8 atoms, 864 k-points): 20 s on 4 vCPUs (AMD EPYC).", "Together these used 6.7 vCPU-minutes."]}}